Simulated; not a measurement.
{"material": "amorphous SiO₂/largely crystalline HfO₂ with an oxide layer of Li, at 10.9×10¹⁴ cations/cm²", "family": "thinner and thicker dipole layers between amorphous silica and largely crystalline hafnia", "design": {"dopant": "Li", "codopant": null, "share": 50, "cations": 12}, "added_cations_1e14_per_cm2": {"Li": 10.88}, "method": "Learned potentials made this structure. NEP89 quenched the two films, and PET-MAD relaxed them, and then, with every mass set to 25 u, melted the middle of the stack at 5000 K, held it at 3200 K for 4.5 ps, cooled it to 1400 K in 9 ps and then to 100 K, and relaxed it. r²SCAN at 500 eV (PAW, Γ point, dipole correction) then relaxed it for up to 12 steps, towards 0.12 eV/Å. Atoms tagged 0 stayed where the potentials put them, and those tagged 2 moved as one body. The undoped stacks' and crystalline oxides' values were calculated beforehand in the DFT code, with the same PAW files. A threshold shift is the vacuum step of a blank, which is the same stack with a layer of HfO₂, less this stack's. The blank's layer has as many cations as this one. What HSE06 adds to the blank is taken from a blank with eight. No cell was tested for whether bonds still join the silica to the hafnia.", "check_against_measurements": "At this dose the method failed its check. With La, Al and Y, mean shifts from the blank were 0.37 V off, where predicting no shift gives 0.29, though the three came out in the measured order. From the stack with no layer, which wasn't the check's zero, they were 0.20 V off. The measured values were interpolated or scaled from other doses, and the other elements and quantities are unchecked at this one. No measured shift was compared for Li.", "limits": "There is no silicon channel, gate metal or fixed charge, and the layer was put at the interface by hand. The potentials have no explicit long-range electrostatics. PET-MAD's energies favour large dipoles more than r²SCAN's do, so it probably exaggerates differences between layers. The slab's free faces can set its gap. The melt's height is fixed by an assumed volume for each oxide, which the added thickness mostly repeats.", "note": "This is one small glass. Its step scatters from glass to glass by 0.6 to 1.2 V, depending on the layer, so only the mean of many is a prediction. A state's shares are as the DFT code divides it among the atoms, and another division would give other shares.", "zero_of_the_shifts": "The blank only adds HfO₂ to HfO₂, which should shift nothing, yet its vacuum step lies 0.41 ± 0.05 V from that of the stack with no layer, for an unknown cause. So the zero of these shifts is unsure by about that much, and those from the blank were mostly more negative than the measured ones.", "threshold_shift_of_all_cells_V": {"mean": -1.073, "standard_error": 0.085, "cells": 125, "mean_from_the_stack_with_no_layer": -0.671}, "r2SCAN": {"vacuum_step_hafnia_less_silica_eV": -0.633, "slab_gap_eV": 4.05, "highest_filled_state_shares": {"Si": 0.0, "O": 0.95, "Hf": 0.04, "Li": 0.01}, "lowest_empty_state_shares": {"Si": 0.0, "O": 0.47, "Hf": 0.53, "Li": 0.0}, "threshold_shift_V": -0.681, "largest_force_left_eV_per_angstrom": 0.111, "dopants": {"Li": {"effective_coordination_number": 3.06, "oxygen_bond_angstrom": 1.989, "share_of_its_oxygens_on_Si": 0.43, "share_of_its_oxygens_on_Hf": 0.73}}, "Si_O_Si_bridges": 41, "oxygens_on_one_Si": 14, "O_O_bonds": 0}, "structure_from_the_learned_potentials": {"cell_angstrom": [10.5, 10.5, 28.0], "elements": "Si Si Si Si O Si O O O O O O O O Si O Si O O O O Si Si O Si O Si Si O Si O Si O O Si O O Si Si O Si O O O Si O Si O O O O O O O O Si O O O Si O O O O O O Si O O O Si O O O O Hf Hf Hf O O Hf O Hf O Hf O O Hf O O Hf Hf O O Hf Hf O O Hf Hf O O O O Hf O O Hf O Hf O O Hf O O O O O O O Hf O O O O Hf Hf O O O O O Hf Hf O O O O O O O O Hf Hf Li Li O Li Li Li O Li Li Li O Li O Li Li Li O O", "tags": "101101010100101010011001100100000010100100011100110111110010110101011110122222222111122111122121111111221112212121212212111211212211122212122222111111111111111111", "positions_angstrom": [[5.354, 9.448, 12.075], [0.029, 0.477, 6.3], [7.261, 2.901, 11.003], [2.22, 1.934, 10.181], [0.359, 4.674, 5.661], [0.557, 4.0, 11.43], [9.82, 3.483, 7.683], [9.488, 10.157, 12.256], [0.684, 6.24, 7.87], [7.664, 1.514, 11.676], [0.181, 1.954, 5.648], [3.672, 9.9, 7.952], [1.358, 8.526, 12.043], [10.15, 7.222, 5.672], [4.676, 3.69, 9.603], [7.643, 7.976, 5.75], [10.328, 6.062, 9.216], [6.54, 6.491, 7.548], [8.519, 3.264, 5.38], [4.448, 9.658, 10.715], [10.485, 7.366, 10.151], [5.299, 6.483, 8.56], [2.772, 0.63, 7.351], [7.302, 7.955, 14.565], [8.205, 10.498, 11.405], [7.267, 3.893, 7.602], [9.726, 9.904, 8.821], [5.783, 7.58, 14.222], [4.418, 3.445, 8.051], [9.18, 8.419, 6.176], [9.658, 9.838, 5.501], [4.358, 3.107, 6.481], [4.987, 6.878, 5.469], [2.139, 1.494, 8.579], [9.742, 4.718, 14.126], [1.559, 10.446, 6.508], [5.321, 7.85, 12.63], [0.732, 6.16, 6.24], [6.57, 6.749, 5.959], [5.179, 7.952, 9.167], [3.713, 6.039, 6.132], [9.44, 8.628, 7.795], [3.912, 6.239, 7.736], [5.838, 2.769, 10.218], [3.932, 8.991, 9.32], [5.413, 6.009, 14.445], [8.556, 4.02, 8.557], [9.779, 0.637, 7.745], [4.604, 10.343, 13.164], [0.778, 2.498, 10.816], [2.232, 6.563, 5.739], [1.899, 4.689, 12.009], [5.189, 5.308, 9.75], [6.913, 9.59, 11.768], [8.406, 3.21, 9.912], [1.167, 8.448, 10.462], [7.074, 5.351, 5.309], [8.817, 5.601, 8.88], [9.942, 4.025, 12.616], [9.993, 3.36, 6.072], [0.345, 4.843, 10.096], [3.287, 3.194, 10.27], [3.708, 4.437, 5.784], [0.576, 9.79, 9.709], [3.584, 1.677, 6.392], [4.504, 4.435, 12.595], [7.146, 3.866, 5.978], [4.847, 8.111, 18.236], [2.577, 8.168, 9.683], [8.488, 10.221, 9.805], [2.992, 4.365, 13.157], [5.812, 2.971, 5.747], [0.845, 0.769, 15.166], [0.814, 6.73, 22.638], [7.818, 6.729, 22.631], [4.318, 0.111, 21.16], [6.067, 2.775, 22.261], [7.817, 0.113, 21.162], [6.067, 4.246, 20.868], [9.569, 6.774, 20.675], [9.566, 2.775, 22.267], [5.561, 2.706, 14.685], [4.909, 2.361, 16.56], [3.176, 1.185, 16.335], [1.719, 2.522, 15.52], [6.068, 6.773, 20.675], [9.568, 4.246, 20.877], [6.022, 6.576, 18.52], [2.673, 2.88, 13.747], [4.324, 0.085, 19.104], [8.303, 7.553, 16.295], [7.818, 5.36, 21.158], [7.813, 3.923, 22.688], [0.811, 4.652, 19.085], [0.817, 5.362, 21.163], [6.255, 4.26, 13.838], [4.412, 5.363, 18.999], [10.076, 6.296, 14.109], [3.356, 6.745, 15.6], [2.765, 4.403, 18.174], [8.194, 4.421, 14.765], [7.123, 4.077, 12.084], [2.564, 1.526, 20.678], [2.566, 9.499, 20.877], [1.065, 9.517, 16.056], [0.697, 0.738, 19.073], [2.678, 5.643, 14.129], [0.815, 0.113, 21.164], [6.069, 1.523, 20.678], [6.058, 9.852, 18.284], [2.563, 6.777, 20.68], [9.085, 2.916, 17.747], [4.317, 5.361, 21.159], [5.748, 0.468, 16.698], [4.319, 6.728, 22.634], [1.908, 8.008, 15.069], [9.566, 9.497, 20.872], [4.318, 3.92, 22.686], [3.353, 3.912, 16.263], [6.068, 9.495, 20.871], [7.983, 4.448, 17.109], [7.701, 0.104, 19.093], [7.774, 5.354, 19.017], [0.816, 1.48, 22.639], [1.451, 2.684, 17.643], [10.419, 2.714, 19.038], [2.567, 2.775, 22.264], [9.769, 8.927, 16.592], [7.816, 9.171, 22.688], [0.814, 9.173, 22.689], [2.131, 9.545, 17.663], [7.415, 8.22, 17.94], [2.645, 0.946, 18.376], [2.566, 8.025, 22.265], [4.318, 9.17, 22.688], [0.817, 3.923, 22.691], [2.384, 6.213, 17.214], [7.817, 1.48, 22.637], [6.716, 6.078, 16.693], [4.316, 1.478, 22.633], [2.567, 4.247, 20.875], [9.566, 1.526, 20.681], [6.067, 8.023, 22.261], [9.566, 8.024, 22.261], [9.245, 9.771, 18.496], [1.318, 6.953, 13.459], [3.937, 2.667, 18.478], [9.652, 6.117, 18.836], [0.538, 5.825, 16.067], [4.997, 6.035, 11.627], [9.396, 6.021, 16.94], [9.932, 8.456, 12.704], [3.775, 1.534, 12.734], [4.74, 10.19, 15.148], [0.284, 3.967, 15.161], [2.842, 9.791, 12.216], [4.703, 8.266, 15.226], [5.742, 2.936, 19.289], [2.984, 8.096, 18.784], [0.53, 0.653, 11.851], [6.342, 3.398, 17.45], [2.522, 0.843, 11.298]]}, "structure_after_r2SCAN": {"cell_angstrom": [10.5, 10.5, 28.0], "elements": "Si Si Si Si O Si O O O O O O O O Si O Si O O O O Si Si O Si O Si Si O Si O Si O O Si O O Si Si O Si O O O Si O Si O O O O O O O O Si O O O Si O O O O O O Si O O O Si O O O O Hf Hf Hf O O Hf O Hf O Hf O O Hf O O Hf Hf O O Hf Hf O O Hf Hf O O O O Hf O O Hf O Hf O O Hf O O O O O O O Hf O O O O Hf Hf O O O O O Hf Hf O O O O O O O O Hf Hf Li Li O Li Li Li O Li Li Li O Li O Li Li Li O O", "tags": "101101010100101010011001100100000010100100011100110111110010110101011110122222222111122111122121111111221112212121212212111211212211122212122222111111111111111111", "positions_angstrom": [[5.392, 9.551, 12.023], [0.029, 0.477, 6.3], [7.373, 2.929, 10.996], [2.264, 1.893, 10.191], [0.359, 4.674, 5.661], [0.751, 4.104, 11.376], [9.82, 3.483, 7.683], [9.558, 10.159, 12.27], [0.684, 6.24, 7.87], [7.8, 1.58, 11.723], [0.181, 1.954, 5.648], [3.672, 9.9, 7.952], [1.371, 8.538, 12.044], [10.15, 7.222, 5.672], [4.748, 3.666, 9.602], [7.643, 7.976, 5.75], [10.332, 6.074, 9.211], [6.54, 6.491, 7.548], [8.519, 3.264, 5.38], [4.535, 9.757, 10.641], [10.502, 7.364, 10.159], [5.299, 6.483, 8.56], [2.772, 0.63, 7.351], [7.646, 7.957, 14.283], [8.285, 10.548, 11.43], [7.267, 3.893, 7.602], [9.726, 9.904, 8.821], [6.074, 7.716, 14.108], [4.418, 3.445, 8.051], [9.18, 8.419, 6.176], [9.658, 9.838, 5.501], [4.358, 3.107, 6.481], [4.987, 6.878, 5.469], [2.139, 1.494, 8.579], [9.998, 4.867, 14.069], [1.559, 10.446, 6.508], [5.425, 7.951, 12.567], [0.732, 6.16, 6.24], [6.57, 6.749, 5.959], [5.176, 7.937, 9.194], [3.713, 6.039, 6.132], [9.44, 8.628, 7.795], [3.912, 6.239, 7.736], [5.948, 2.787, 10.213], [3.95, 9.012, 9.325], [5.596, 6.172, 14.394], [8.556, 4.02, 8.557], [9.779, 0.637, 7.745], [4.62, 10.434, 13.102], [0.903, 2.564, 10.862], [2.232, 6.563, 5.739], [2.111, 4.844, 11.848], [5.225, 5.293, 9.722], [6.955, 9.71, 11.779], [8.498, 3.156, 9.875], [1.177, 8.467, 10.466], [7.074, 5.351, 5.309], [8.817, 5.601, 8.88], [10.16, 4.198, 12.567], [9.993, 3.36, 6.072], [0.419, 4.841, 10.015], [3.416, 3.079, 10.315], [3.708, 4.437, 5.784], [0.596, 9.771, 9.659], [3.584, 1.677, 6.392], [4.724, 4.647, 12.493], [7.146, 3.866, 5.978], [5.259, 8.226, 18.116], [2.612, 8.186, 9.725], [8.517, 10.246, 9.826], [3.204, 4.538, 13.016], [5.812, 2.971, 5.747], [1.181, 0.928, 14.929], [1.239, 6.832, 22.434], [8.243, 6.832, 22.427], [4.742, 0.213, 20.956], [6.492, 2.878, 22.057], [8.242, 0.215, 20.958], [6.492, 4.348, 20.664], [9.994, 6.877, 20.471], [9.991, 2.877, 22.064], [5.841, 2.836, 14.48], [5.284, 2.452, 16.375], [3.532, 1.273, 16.114], [2.053, 2.664, 15.369], [6.493, 6.876, 20.471], [9.992, 4.348, 20.673], [6.441, 6.698, 18.319], [2.899, 3.035, 13.558], [4.738, 0.204, 18.895], [8.71, 7.588, 16.032], [8.242, 5.463, 20.954], [8.238, 4.025, 22.484], [1.226, 4.779, 18.877], [1.242, 5.465, 20.96], [6.487, 4.435, 13.743], [4.84, 5.461, 18.781], [10.259, 6.472, 14.063], [3.687, 6.937, 15.397], [3.179, 4.52, 17.986], [8.464, 4.53, 14.663], [7.316, 4.177, 11.995], [2.988, 1.629, 20.474], [2.991, 9.601, 20.673], [1.429, 9.682, 15.843], [1.105, 0.826, 18.871], [2.859, 5.775, 14.026], [1.24, 0.215, 20.96], [6.494, 1.625, 20.474], [6.471, 9.957, 18.073], [2.988, 6.879, 20.476], [9.487, 3.008, 17.6], [4.742, 5.464, 20.955], [6.125, 0.589, 16.503], [4.744, 6.83, 22.43], [2.303, 8.246, 14.806], [9.991, 9.6, 20.668], [4.743, 4.023, 22.482], [3.695, 3.999, 16.073], [6.493, 9.597, 20.667], [8.366, 4.524, 16.948], [8.115, 0.192, 18.886], [8.181, 5.449, 18.827], [1.241, 1.583, 22.435], [1.844, 2.783, 17.474], [10.832, 2.822, 18.866], [2.992, 2.877, 22.06], [10.148, 9.007, 16.301], [8.24, 9.274, 22.484], [1.239, 9.275, 22.485], [2.517, 9.638, 17.439], [7.817, 8.332, 17.652], [3.048, 1.03, 18.177], [2.99, 8.128, 22.061], [4.742, 9.272, 22.484], [1.242, 4.025, 22.487], [2.792, 6.355, 17.024], [8.242, 1.582, 22.434], [7.121, 6.158, 16.495], [4.741, 1.581, 22.429], [2.992, 4.35, 20.671], [9.991, 1.628, 20.477], [6.492, 8.126, 22.057], [9.991, 8.126, 22.057], [9.623, 9.819, 18.268], [1.51, 7.104, 13.37], [4.33, 2.77, 18.274], [10.056, 6.203, 18.651], [0.95, 5.885, 15.982], [5.115, 6.223, 11.515], [9.787, 6.103, 16.781], [9.895, 8.402, 12.811], [3.831, 1.597, 12.574], [4.899, 10.355, 15.072], [0.584, 4.118, 15.056], [2.81, 9.792, 12.362], [5.104, 8.454, 15.173], [6.131, 3.045, 19.091], [3.384, 8.186, 18.588], [0.577, 0.761, 12.051], [6.723, 3.487, 17.248], [2.497, 0.763, 11.282]]}, "run_times": ["melt and quench of 2 cells with the learned potential PET-MAD, 64 runs (162 atoms): 2,382 to 5,534 s each on 4 vCPUs (AMD EPYC, Intel Xeon).", "r²SCAN relaxation, 125 runs (162 atoms): 84 to 815 s each on 16 vCPUs (AMD EPYC, Intel Xeon).", "HSE06 single point, 4 runs (162 atoms): 413 to 590 s each on 16 vCPUs (AMD EPYC)."]}